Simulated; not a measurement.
{"formula": "Ag2TeS", "space_group": "P1", "property": "Bader charges", "method": {"name": "r²SCAN, with Bader's analysis of the density", "program": "our DFT code", "known_error": "In our tests on over 100 crystals, our DFT code's and VASP's mean charges of an element differed by 0.01 e in the median, and by about 0.3 e at most, in perchlorates, where our DFT code's match a calculation with all the electrons."}, "notes": ["Sites are numbered by element in the order of the structure's list, and are given only where an element's atoms differ by 0.05 e or more.", "A Bader charge is not an oxidation state: in a salt it's usually smaller, and in an alloy it also counts how the atoms share the space.", "Our own script averages the atoms' charges, and gives any maximum of the density on a bond between two like atoms of a non-metal or metalloid to those atoms.", "The values leave out spin–orbit coupling.", "The remaining notes are on the crystal's structure and ground state.", "r²SCAN puts Cu's and Ag's filled d levels too high, so such a compound's gap is typically 0.6 to 1.1 eV too narrow, and can close."], "caution": "The crystal's structure or ground state is in some doubt; see the notes after the results.", "structure": {"cell": {"a": 5.381, "b": 6.21, "c": 6.091, "alpha": 77.52, "beta": 88.9, "gamma": 67.28}, "sites": [["Ag", "1a", 0, 0, 0], ["Ag", "1a", 0.0941, 0.7452, 0.4755], ["Ag", "1a", 0.4532, 0.1098, 0.8865], ["Ag", "1a", 0.8579, 0.2809, 0.4771], ["Te", "1a", 0.54, 0.8684, 0.3207], ["Te", "1a", 0.7618, 0.483, 0.9748], ["S", "1a", 0.1478, 0.601, 0.9027], ["S", "1a", 0.3722, 0.2404, 0.4827]], "relaxed_in": "r²SCAN", "starting_structure": "a calculated one from the Alexandria database"}, "values": {"mean_charges_e": {"Ag": 0.27, "Te": 0.13, "S": -0.67}, "charges_of_unlike_sites_e": {"Ag1": 0.19, "Ag2": 0.29, "Ag3": 0.26, "Ag4": 0.35}, "mean_basin_volumes_Å3": {"Ag": 20.1, "Te": 28.6, "S": 22.7}}, "ground_state": {"method": "r²SCAN", "program": "our DFT code", "energy_above_hull_meV_per_atom": 71, "magnetic_order": "none"}, "notes_on_the_results": {"notes": ["The remaining notes are on the crystal's structure and ground state.", "The crystal's relaxation moved far from the starting structure.", "Another structure of this formula, one from Alexandria in space group Cmc2_1, lies 12 meV per atom below the crystal."]}, "run_times": {"this_property": ["Our DFT code, r²SCAN single point with Bader charges (8 atoms, 216 k-points): 62 s on 4 vCPUs (Intel Xeon)."]}}